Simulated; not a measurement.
{"formula": "Sr4AsBr5", "space_group": "C2/m", "property": "Bader charges", "method": {"name": "r²SCAN+rVV10, with Bader's analysis of the density", "program": "our DFT code", "known_error": "In our tests on over 100 crystals, our DFT code's and VASP's mean charges of an element differed by 0.01 e in the median, and by about 0.3 e at most, in perchlorates, where our DFT code's match a calculation with all the electrons."}, "notes": ["A Bader charge is not an oxidation state: in a salt it's usually smaller, and in an alloy it also counts how the atoms share the space.", "Our own script averages the atoms' charges, and gives any maximum of the density on a bond between two like atoms of a non-metal or metalloid to those atoms.", "The remaining notes are on the crystal's structure and ground state.", "The gap of a halide in r²SCAN+rVV10 is typically 25 to 35% too narrow, by our tests."], "structure": {"cell": {"a": 19.257, "b": 4.507, "c": 8.607, "beta": 108.7}, "sites": [["Sr", "4i", 0.168, 0, 0.1256], ["Sr", "4i", 0.497, 0, 0.7568], ["As", "2a", 0, 0, 0], ["Br", "2c", 0, 0, 0.5], ["Br", "4i", 0.3318, 0, 0.1305], ["Br", "4i", 0.3285, 0, 0.6358]], "relaxed_in": "r²SCAN+rVV10", "starting_structure": "a calculated one from the Alexandria database"}, "values": {"mean_charges_e": {"Sr": 1.53, "As": -2.01, "Br": -0.82}, "mean_basin_volumes_Å3": {"Sr": 20.1, "As": 44.8, "Br": 44.1}}, "ground_state": {"method": "r²SCAN+rVV10", "program": "our DFT code", "energy_above_hull_meV_per_atom": 20, "magnetic_order": "none"}, "notes_on_the_results": {"notes": ["The basins leave out 2% of the cell, where the density is under 0.001 electrons per bohr³."]}, "run_times": {"this_property": ["Our DFT code, r²SCAN+rVV10 single point with Bader charges (10 atoms, 135 k-points): 20 s on 16 vCPUs (Intel Xeon)."]}}